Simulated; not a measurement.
{"formula": "Ti2WPt", "space_group": "P4/mmm", "property": "Bader charges", "method": {"name": "r²SCAN, with Bader's analysis of the density", "program": "our DFT code", "known_error": "In our tests on over 100 crystals, our DFT code's and VASP's mean charges of an element differed by 0.01 e in the median, and by about 0.3 e at most, in perchlorates, where our DFT code's match a calculation with all the electrons."}, "notes": ["A Bader charge is not an oxidation state: in a salt it's usually smaller, and in an alloy it also counts how the atoms share the space.", "Our own script averages the atoms' charges, and gives any maximum of the density on a bond between two like atoms of a non-metal or metalloid to those atoms.", "Electrons between the atoms, as in an electride, count as an atom's unless the density has a maximum there.", "The values leave out spin–orbit coupling."], "structure": {"cell": {"a": 3.174, "c": 6.218}, "sites": [["Ti", "2g", 0, 0, 0.2435], ["W", "1c", 0.5, 0.5, 0], ["Pt", "1d", 0.5, 0.5, 0.5]], "relaxed_in": "r²SCAN", "starting_structure": "a calculated one from the Alexandria database"}, "values": {"mean_charges_e": {"Ti": 1.34, "W": -1.11, "Pt": -1.58}, "mean_basin_volumes_Å3": {"Ti": 9.6, "W": 21.0, "Pt": 22.4}}, "ground_state": {"method": "r²SCAN", "program": "our DFT code", "energy_above_hull_meV_per_atom": 39, "magnetic_order": "none"}, "run_times": {"this_property": ["Our DFT code, r²SCAN single point with Bader charges (4 atoms, 3,388 k-points): 22 s on 4 vCPUs (AMD EPYC)."]}}